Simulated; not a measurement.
{"formula": "HfGeS4", "space_group": "Cmc2_1", "property": "relaxed structure and formation energy", "method": {"name": "r²SCAN+rVV10", "program": "dft", "known_error": "On layered crystals in our tests, it missed measured formation enthalpies by 0.08 eV per atom and volumes by 1.9% on average. Its competing phases and elements may have used one too. Put on one zero, their energies agreed within 0.13 meV per atom in nine of ten, but about one magnetic run in fifty ended in another state."}, "notes": ["A learned potential took the relaxation's first steps, and DFT finished it. No distortion of lower symmetry was looked for, except any that an order of spins or orbitals brings, so the crystal may be unstable against one.", "The values with spin–orbit coupling rest on a further run, with no atom moved. All the others leave it out.", "The hull is built from a list of measured and predicted phases of these elements, in the same method. Most of those were relaxed by a learned potential and then loosely by DFT, which in a few left the potential's cell as it was.", "In our tests the cohesive energies of 22 transition metals missed by 0.4 eV per atom on average, and a compound carries its elements' errors in proportion.", "A label such as S1 counts that element's sites, in the structure's order.", "The formation energy is relative to hcp Hf, diamond Ge and orthorhombic S₈.", "Our list of phases has no other structure of this formula, so none was compared."], "caution": "Some of these results are doubtful; see the notes after them.", "structure": {"cell": {"a": 3.568, "b": 14.445, "c": 10.061}, "sites": [["Hf", "4a", 0, 0.1504, 0], ["Ge", "4a", 0, 0.2812, 0.2068], ["S", "4a", 0, 0.1166, 0.7383], ["S", "4a", 0, 0.2305, 0.4258], ["S", "4a", 0, 0.4076, 0.668], ["S", "4a", 0, 0.4793, 0.4879]], "relaxed_in": "r²SCAN+rVV10", "before_relaxation": {"source": "a calculated one from the Open Quantum Materials Database", "space_group": "Cmc2_1", "cell": {"a": 3.581, "b": 15.639, "c": 10.155}, "sites": [["Hf", "4a", 0, 0.1547, 0], ["Ge", "4a", 0, 0.2783, 0.2087], ["S", "4a", 0, 0.1251, 0.7393], ["S", "4a", 0, 0.2352, 0.4305], ["S", "4a", 0, 0.4003, 0.6662], ["S", "4a", 0, 0.4652, 0.4865]]}}, "values": {"formation_energy_eV_per_atom": -1.018, "energy_above_hull_meV_per_atom": 84, "cohesive_energy_eV_per_atom": 4.86, "band_gap_eV": 1.05, "gap_is_direct": false, "least_direct_gap_eV": 1.13, "density_g_per_cm3": 4.86, "volume_Å3_per_atom": 21.61, "magnetic_order": "none", "formation_energy_with_spin_orbit_eV_per_atom": -1.016, "band_gap_with_spin_orbit_eV": 1.05, "least_direct_gap_with_spin_orbit_eV": 1.13, "dimensions_of_bonding": 2, "is_polar": true, "nearest_neighbours_Å": {"S–S": 2.09, "Ge–S": 2.32, "Hf–S": 2.59}, "neighbours": {"Hf": "7 S (4 at 2.59, 2 at 2.60 and 1 at 2.68 Å) and 1 Ge at 2.81 Å", "Ge": "3 S (1 at 2.32 and 2 at 2.34 Å) and 1 Hf at 2.81 Å [GeS₃, with angles of 94 and 100°]", "S1": "2 Ge at 2.34 Å (100° apart) and 1 Hf at 2.68 Å", "S2": "1 Ge at 2.32 Å and 2 Hf at 2.59 Å", "S3": "1 S at 2.09 Å and 2 Hf at 2.60 Å", "S4": "1 S at 2.09 Å and 2 Hf at 2.59 Å"}, "shortest_distances_of_other_pairs_Å": {"Hf–Hf": 3.57, "Ge–Ge": 3.57}, "lowest_mixture_of_other_formulas": [{"formula": "GeS2", "space_group": "I-42d", "share_of_atoms": 0.5, "formation_energy_eV_per_atom": -0.399, "structure_is_from": "the Materials Project"}, {"formula": "HfS2", "space_group": "P-3m1", "share_of_atoms": 0.5, "formation_energy_eV_per_atom": -1.806, "structure_is_from": "the Materials Project"}], "energy_above_that_mixture_meV_per_atom": 84}, "notes_on_the_results": {"notes": ["Through its 7 S, Hf shares faces with 2 Hf, and edges with 2 Ge. Through its 3 S, Ge shares edges with 2 Hf, and corners with 2 Ge (Ge–S–Ge 100°).", "The strongest bonds, judged by their lengths, form layers, and the shortest contact between those is S–S at 3.58 Å.", "No moments survive from a start with parallel spins.", "The band gap is indirect, from the zone-boundary point k = (0, 1, 0) to the zone-boundary point k = (0, 0, 0.5). The least direct gap lies at the zone-boundary point k = (0, 1, 0). Here k is in the reciprocal axes of the conventional cell.", "At its size, the gap in r²SCAN+rVV10 is typically 20 to 40% too narrow, by our tests, and can be under half the real one."]}, "run_times": {"relaxation_and_ground_state": ["The learned potential PET-MAD, first guess at the structure, which DFT may not use (12 atoms): 13 s on 4 vCPUs (AMD EPYC).", "r²SCAN+rVV10 single point, 2 runs (12 atoms): 12 s (24 k-points) and 26 s (40 k-points, spin-polarised) on 4 vCPUs (AMD EPYC).", "r²SCAN+rVV10 relaxation (12 atoms, 40 k-points, 9 steps): 38 s on 4 vCPUs (AMD EPYC).", "r²SCAN+rVV10 relaxation (12 atoms, 180 k-points, 2 steps): 13 s on 16 vCPUs (AMD EPYC).", "r²SCAN+rVV10 single point with band energies (12 atoms, 40 k-points, bands at 51 k-points): 10 s on 16 vCPUs (AMD EPYC).", "r²SCAN+rVV10 single point with band energies (12 atoms, 40 k-points, bands at 8 k-points): 21 s on 4 vCPUs (AMD EPYC).", "r²SCAN+rVV10+SOC single point with band energies (12 atoms, 24 k-points, bands at 10 k-points): 16 s on 16 vCPUs (AMD EPYC).", "Together these used 18 vCPU-minutes."]}}